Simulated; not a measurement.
{"formula": "PtS2", "space_group": "R-3m", "property": "large polarons", "method": {"name": "r²SCAN+rVV10, by Fröhlich's model and Feynman's solution of it, from the band masses, the Born charges and the vibrations at Γ, with the response to a field in r²SCAN", "program": "dft", "known_error": "In our tests on six simple semiconductors and halides, the electrons' coupling lay within 20% of the value that follows from measurements in five (listed by Devreese, arXiv:cond-mat/0004497) and was half of it in CuCl (whose measured phonon we took from memory), and holes, edges of d or f bands and compounds of Pb, Bi or Po weren't tested."}, "notes": ["Spin–orbit coupling is left out. Where an edge is made of the levels of Pt, other than s levels, it can change that carrier's mass severalfold, and the other values change with the mass.", "Masses are in electron masses, at the polar phonons' energy from each band edge, and α is the Fröhlich coupling. The model leaves out short-range forces, which can trap a carrier whatever its α.", "Here k is in the reciprocal vectors of the cell that is given."], "caution": "Some of these results are doubtful; see the notes after them.", "structure": {"cell": {"a": 3.54, "c": 31.952}, "sites": [["Pt", "6c", 0, 0, 0.0805], ["S", "6c", 0, 0, 0.214], ["S", "6c", 0, 0, 0.3754]], "relaxed_in": "r²SCAN+rVV10", "starting_structure": "a calculated one from the Open Quantum Materials Database"}, "values": {"electron_frohlich_coupling": null, "electron_polaron_binding_meV": null, "electron_polaron_mass_m_e": null, "hole_frohlich_coupling": 0.112, "hole_polaron_binding_meV": 4.5, "hole_polaron_mass_m_e": 1.3, "mean_longitudinal_polar_phonon_meV": 40}, "ground_state": {"method": "r²SCAN+rVV10", "program": "dft", "energy_above_hull_meV_per_atom": 0, "magnetic_order": "none"}, "notes_on_the_results": {"notes": ["ε∞ is 12.85 and ε₀ is 13.9, and 1/ε∞ − 1/ε₀, as a mean over directions, is 0.00532. The longitudinal polar modes that screen most lie at about 40 meV.", "Electrons, at a point near k = (0, 0.27, 1.11): the conductivity mass is 0.35, and α uses ⟨√m⟩² = 0.35. Summed over the polar modes, α is 0.06, and with a mean phonon of 40 meV the length √(ħ/2mω) is 16.5 Å. The polaron is bound by 2.3 meV, and its mass is 0.35. None of these numbers for the electrons counts as a value, since in r²SCAN+rVV10 another valley at a point near k = (0.27, 0.27, 0), or a flat stretch of the band, lies within 0.05 eV of their edge, and the model leaves that out.", "Holes, at a point near k = (0.14, 0.01, 1.16): the conductivity mass is 1.3, and α uses ⟨√m⟩² = 1.4. Summed over the polar modes, α is 0.11, and with a mean phonon of 40 meV the length √(ħ/2mω) is 8.3 Å. The polaron is bound by 4.5 meV, and its mass is 1.3. With the band's anisotropy, the coupling adds to the polaron's mass, to first order, as α = 0.15 would in a round band. By direction and band, the masses run from about 0.45 to 2.9 or more, so one mass stands for them only roughly. At 0.26 Å⁻¹ from this edge the band is still within 0.03 eV of it, where even the heaviest fitted mass would put it 0.09 eV away. So the band is flatter along that way than the model takes it to be, or has another valley there, and these carriers' values are rough.", "Each band within 0.12 eV of an edge is calculated out to 0.4 Å⁻¹ from it, and interpolated smoothly between the calculated directions. The conductivity mass is from the carriers' mean squared speed in those bands, by Boltzmann's weights. Their kT is set to two fifths of the phonons' energy, so that a parabolic band's current would be carried at that energy.", "For the coupling and the range of masses, a band is taken as a parabola in each direction, which understates α and the polaron's mass where it flattens further out. Where it doesn't reach the phonons' energy, the parabola is fitted where it comes nearest to that, and is rough. In the coupling, a split-off band counts by its Boltzmann factor at 300 K, or is left out if it's over 0.04 eV away and flat in some direction. A polaron's mass is the conductivity mass times the factor that Feynman's whole solution gives for the ellipsoid that best fits its band.", "With so narrow a calculated gap, ε∞ and a light band's mass can be far off, and the polarons' values with them.", "The remaining notes are on the crystal's structure and ground state.", "At its size, the gap in r²SCAN+rVV10 is typically 20 to 40% too narrow, by our tests, and can be under half the real one."]}, "run_times": {"this_property": ["r²SCAN+rVV10 finite-difference Γ-point phonons with their ground state (6 atoms, 196 k-points): 18 s on 16 vCPUs (Intel Xeon).", "r²SCAN DFPT permittivity and Born charges with their ground state (6 atoms, 196 k-points, further k-points of its own for the field's response): 18 s on 16 vCPUs (AMD EPYC).", "r²SCAN+rVV10 single point with band energies, 5 runs (6 atoms, 100 k-points): from 6 s (bands at 8 k-points) to 23 s (bands at 197 k-points) on 4 vCPUs (Intel Xeon), summing to 53 s.", "r²SCAN+rVV10 single point with band energies (6 atoms, 100 k-points, bands at 393 k-points): 10 s on 16 vCPUs (Intel Xeon).", "Together these used 16 vCPU-minutes."]}}